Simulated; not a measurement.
{"subject": "A step of wet etching: the Si–N bond of Si(NH₂)₂–NH in the ring Si(NH₂)₂NH(SiH₂NH)₂, attacked in water by water, helped by H₃PO₄, with 3 further water molecules", "context": "The cluster is a free molecule that stands for one site of silicon nitride, with no lattice to hold it. The etchant is met in hot phosphoric acid. Clusters and etchants are crossed systematically, so this needn't be a workable etch, and one step's rate isn't a film's etch rate.", "cluster_smiles": "N[Si:1]1(N)N[SiH2]N[SiH2][NH:2]1", "etchant_smiles": "[OH2:3].OP(O)(O)=O", "numbered_atoms": "1 is the centre, 2 leaves it, and 3 or an atom like it attacks. Protons on N, O, S and halogens are free to move, so the names are of the starting forms.", "total_charge": 0, "method": {"search": "A learned potential (OrbMol-v2), with a correction for the solvent that we fitted to DFT, searched at random for the complexes, intermediates and saddles, with protons passing directly or by way of the other molecules. It kept only paths on which the named etchant breaks the named bond, though a water may bind the centre too, and which leave the cluster's other bonds whole. So an attack by another of the molecules, on another bond or on a capping group may be faster. Most of that search ran on a quicker network that we taught to copy the potential, which then refined the lowest. All structures are closed shells, so no path by way of radicals, or of the solid's own electrons and holes, was searched.", "structures_and_vibrations": "B3LYP-D4 in PySCF, in a C-PCM continuum of water with SMD's radii (but at least 2 Å for metals), then converged the lowest candidates, followed each saddle downhill to both its ends by relaxations in short steps, and gave the vibrations, by differences of its forces. Its basis is def2-SVP on H to F, and def2-TZVP on heavier atoms without the main groups' f functions, with diffuse functions on N, chalcogens and halogens. Every structure, vibration and energy here is from DFT or beyond. ", "energies": "Final energies are single points by PySCF, in the def2-TZVPD basis with density fitting, in SMD's continuum of water at 25 °C, with SMD18's radii for Br and I and at least 2 Å for each metal. Elements past Kr have def2's scalar-relativistic core potentials, and there is no other relativity, no spin–orbit coupling and no counterpoise correction. The second continuum is C-PCM, with 1.2 times the van der Waals radii (1.32 Å for H, and at least 2.4 Å for metals) and no surface tensions. The values in a vacuum are on the same structures. There most ions with two or more negative charges don't bind their last electrons, which only the basis holds in. CCSD(T) is a composite estimate of its basis limit in a vacuum, with ωB97M-V's solvation energy added: Hartree–Fock in quadruple zeta, MP2's correlation extrapolated from triple and quadruple zeta (both by PySCF), and Psi4's DLPNO-CCSD(T) less its local MP2 in triple zeta, with its normal cut-offs, but for a tight one on pairs and looser ones on triples. The bases are jun-cc-pV(n+d)Z for H, B to F and Al to Cl, cc-pwCVnZ for the d block, and aug-cc-pwCVnZ less its highest diffuse shell for the heavier p block, with core potentials from Cu on. The d block's outer cores and the heavier p block's d shells are correlated, and other cores are frozen. On 14 small reactions of ours, the local approximation was 0.014 eV (0.6% of their mean size) from canonical CCSD(T) on average, and at most 0.04 eV (3%), and bound every complex a little too weakly.", "charges_and_bond_orders": "Charges, Wiberg's bond orders (both in intrinsic atomic orbitals) and frontier levels are ωB97M-V's in SMD. Atoms are numbered by their lines in that point's own structure, and angles are in degrees.", "free_energies": "A free energy adds to each method's energy the zero-point and thermal terms of a rigid rotor and harmonic oscillator, with Grimme's free-rotor entropy for soft modes, at 1 mol/L. Each state is the lowest arrangement that was found for it, with no symmetry number or entropy of conformers, so values are for one bond. Changes of conformer and of hydrogen bonds, the moves of protons away from an intermediate's centre or within the reactants' and products' complexes, and a metal's uptake of water are all taken to be fast.", "barriers_and_rates": "The barrier is the largest rise in free energy along the path, from the separate reactants, their complex, or any intermediate that is reached before that rise's top. B3LYP-D4, with estimated thermal terms, judges which minima off the path are so reached. But where such a minimum seemed deep enough to raise the barrier, and its way in lay within about 30 kJ/mol of that top, ωB97M-V at 25 °C settles it for all methods. Every method's barrier is along the path that is lowest by ωB97M-V, which needn't be its own lowest. Rates are Eyring's, with no tunnelling or recrossing. The continuum is that of pure water at 25 °C at every temperature, which is a rough stand-in for a hot or concentrated bath, and its own entropy is counted in the energy. Bringing molecules together costs a gas's entropy here, so a barrier from the separate reactants probably grows too fast with temperature, by roughly 15 kJ/mol in 100 K, and these rates give no reliable activation energy."}, "known_errors": "These calculations missed their check against measurements, in every method. On 31 measured rates of molecules in water, ωB97M-V's barriers are 13 kJ/mol (17%) off on average, which is over a hundredfold in rate. It orders 49 of 53 clearly different pairs of molecules' rates rightly, but its differences are about as far off as the measured ones are large. Against 19 etch rates of Si, Ge and their compounds, each taken as one site's barrier, it's 27 kJ/mol (30%) off, and orders only 16 of 21 clear pairs rightly, so it doesn't predict selectivities. Its 22 activation energies are 30 kJ/mol (51%) too low on average. No molecule tested an oxidation, fluoride's attack on Si, or any bond of Si or Ge but Si–O, and nothing tested HfO₂, ZrO₂, a low-k film or any III–V compound but AlN. For Si–N bonds, ωB97M-V's barriers are 38 kJ/mol (40%) too low on average against six etch rates of silicon nitride, and they wrongly make it faster than silica in dilute HF. Water's own path also runs in such a bath, so a barrier above water's doesn't mean that this etchant slows the step. In our own tests, three new searches in place of the one, with an earlier and less thorough way of following them up, moved 102 barriers by 4 kJ/mol (6%) on average, 13 of them by over 10, and by at most 26. Converging and vibrating the structures again in a triple-zeta basis on every atom moved 21 smaller cases' barriers by 1.2 kJ/mol (1.4%) on average, and by at most 4. The forces leave out the grid's response. Adding it, on a finer grid, moved 34 structures' free energies by 0.3 kJ/mol on average (0.4% of a typical barrier), and by at most 3.", "separate_reactants": {"about": "The zero of every level is the cluster alone at 1 mol/L, and the etchant together with its waters at 1 mol/L, each in the continuum.", "cluster": {"centre": "Si2", "centre's_charge": 1.74, "centre's_neighbours": [{"atoms": "Si2–N8", "group": "NH(Si), which leaves", "length_ang": 1.729, "bond_order": 0.75, "charge": -1.21, "hydrogen_bonds_accepted": 0}, {"atoms": "Si2–N1", "group": "NH₂", "length_ang": 1.717, "bond_order": 0.82, "charge": -1.05, "hydrogen_bonds_accepted": 0, "angle_from_the_leaving_atom": 105}, {"atoms": "Si2–N3", "group": "NH₂", "length_ang": 1.718, "bond_order": 0.82, "charge": -1.05, "hydrogen_bonds_accepted": 0, "angle_from_the_leaving_atom": 121}, {"atoms": "Si2–N4", "group": "NH(Si)", "length_ang": 1.736, "bond_order": 0.74, "charge": -1.2, "hydrogen_bonds_accepted": 0, "angle_from_the_leaving_atom": 103}], "highest_filled_eV": -9.247, "lowest_empty_eV": 0.803}, "etchant_with_its_waters": {"molecules": "H₃PO₄ + 4 H₂O", "highest_filled_eV": -11.133}}, "mechanism": "associative: the centre takes a new group, and the bond breaks afterwards", "lowest_path_found": [{"point": "the reactants' complex", "molecules": "Si₃H₁₂N₅⁺ + H₂PO₄⁻ + 4 H₂O", "free_energy_at_25_C_kJ_per_mol": {"ωB97M-V": -16.7, "PBE0-D3(BJ)": -24.6, "r²SCAN-D4": -21.6, "LC-ωPBE-D3(BJ)": -23.7, "ωB97M-V in C-PCM": -9.5}, "energy_without_thermal_terms_by_ωB97M-V_kJ_per_mol": -82.7, "centre": "Si2", "centre's_charge": 1.77, "centre's_neighbours": [{"atoms": "Si2–N8", "group": "NH(Si), which leaves", "length_ang": 1.704, "bond_order": 0.83, "charge": -1.2, "hydrogen_bonds_accepted": 0}, {"atoms": "Si2–N1", "group": "NH₂", "length_ang": 1.695, "bond_order": 0.88, "charge": -1.04, "hydrogen_bonds_accepted": 0, "angle_from_the_leaving_atom": 112}, {"atoms": "Si2–N3", "group": "NH₃", "length_ang": 1.829, "bond_order": 0.55, "charge": -0.81, "hydrogen_bonds_accepted": 0, "angle_from_the_leaving_atom": 110}, {"atoms": "Si2–N4", "group": "NH(Si)", "length_ang": 1.706, "bond_order": 0.8, "charge": -1.21, "hydrogen_bonds_accepted": 0, "angle_from_the_leaving_atom": 108}]}, {"point": "saddle 1", "what": "Between the two ends of its descents, Si2–O16 forms.", "unstable_mode_per_cm": "84i", "that_mode_mostly_changes": ["Si2–O16"], "free_energy_at_25_C_kJ_per_mol": {"ωB97M-V": 25.9, "PBE0-D3(BJ)": 20.3, "r²SCAN-D4": 22.9, "LC-ωPBE-D3(BJ)": 17.5, "ωB97M-V in C-PCM": 44.0}, "energy_without_thermal_terms_by_ωB97M-V_kJ_per_mol": -57.1, "centre": "Si2", "centre's_charge": 1.72, "centre's_neighbours": [{"atoms": "Si2–N8", "group": "NH(Si), which leaves", "length_ang": 1.714, "bond_order": 0.79, "charge": -1.19, "hydrogen_bonds_accepted": 0}, {"atoms": "Si2–N1", "group": "NH₃", "length_ang": 1.879, "bond_order": 0.53, "charge": -0.78, "hydrogen_bonds_accepted": 0, "angle_from_the_leaving_atom": 101}, {"atoms": "Si2–N3", "group": "NH₂", "length_ang": 1.728, "bond_order": 0.82, "charge": -0.97, "hydrogen_bonds_accepted": 1, "angle_from_the_leaving_atom": 121}, {"atoms": "Si2–N4", "group": "NH(Si)", "length_ang": 1.747, "bond_order": 0.75, "charge": -1.17, "hydrogen_bonds_accepted": 1, "angle_from_the_leaving_atom": 114}, {"atoms": "Si2–O16", "group": "OH₂", "length_ang": 2.297, "bond_order": 0.21, "charge": -0.74, "hydrogen_bonds_accepted": 0, "angle_from_the_leaving_atom": 87}]}, {"point": "intermediate 1", "what": "an adduct", "molecules": "Si₃H₁₄N₅O⁺ + H₂PO₄⁻ + 3 H₂O", "free_energy_at_25_C_kJ_per_mol": {"ωB97M-V": 12.9, "PBE0-D3(BJ)": 6.5, "r²SCAN-D4": 5.9, "LC-ωPBE-D3(BJ)": 3.2, "ωB97M-V in C-PCM": 23.5}, "energy_without_thermal_terms_by_ωB97M-V_kJ_per_mol": -71.1, "centre": "Si2", "centre's_charge": 1.72, "centre's_neighbours": [{"atoms": "Si2–N8", "group": "NH(Si), which leaves", "length_ang": 1.722, "bond_order": 0.78, "charge": -1.19, "hydrogen_bonds_accepted": 0}, {"atoms": "Si2–N1", "group": "NH₃", "length_ang": 1.931, "bond_order": 0.49, "charge": -0.77, "hydrogen_bonds_accepted": 0, "angle_from_the_leaving_atom": 96}, {"atoms": "Si2–N3", "group": "NH₂", "length_ang": 1.744, "bond_order": 0.78, "charge": -0.98, "hydrogen_bonds_accepted": 1, "angle_from_the_leaving_atom": 123}, {"atoms": "Si2–N4", "group": "NH(Si)", "length_ang": 1.755, "bond_order": 0.73, "charge": -1.15, "hydrogen_bonds_accepted": 1, "angle_from_the_leaving_atom": 114}, {"atoms": "Si2–O16", "group": "OH₂", "length_ang": 1.988, "bond_order": 0.34, "charge": -0.7, "hydrogen_bonds_accepted": 0, "angle_from_the_leaving_atom": 89}]}, {"point": "saddle 2", "what": "Between the two ends of its descents, H33 moves from O13 to N3 and H36 moves from O16 to O10.", "unstable_mode_per_cm": "742i", "that_mode_mostly_changes": ["O16–H36", "O10–H36"], "free_energy_at_25_C_kJ_per_mol": {"ωB97M-V": 6.1, "PBE0-D3(BJ)": -4.4, "r²SCAN-D4": -7.5, "LC-ωPBE-D3(BJ)": -6.5, "ωB97M-V in C-PCM": 11.9}, "energy_without_thermal_terms_by_ωB97M-V_kJ_per_mol": -69.5, "note": "By ωB97M-V, with the thermal terms, it lies under a neighbouring minimum, and so is no barrier from that side.", "centre": "Si2", "centre's_charge": 1.71, "centre's_neighbours": [{"atoms": "Si2–N8", "group": "NH(Si), which leaves", "length_ang": 1.73, "bond_order": 0.78, "charge": -1.18, "hydrogen_bonds_accepted": 0}, {"atoms": "Si2–N1", "group": "NH₃", "length_ang": 1.966, "bond_order": 0.46, "charge": -0.77, "hydrogen_bonds_accepted": 0, "angle_from_the_leaving_atom": 94}, {"atoms": "Si2–N3", "group": "NH₂", "length_ang": 1.759, "bond_order": 0.75, "charge": -0.97, "hydrogen_bonds_accepted": 1, "angle_from_the_leaving_atom": 123}, {"atoms": "Si2–N4", "group": "NH(Si)", "length_ang": 1.77, "bond_order": 0.7, "charge": -1.15, "hydrogen_bonds_accepted": 1, "angle_from_the_leaving_atom": 114}, {"atoms": "Si2–O16", "group": "OH", "length_ang": 1.861, "bond_order": 0.44, "charge": -0.77, "hydrogen_bonds_accepted": 1, "angle_from_the_leaving_atom": 91}], "other_changing_bonds": [{"atoms": "O10–H36", "length_ang": 1.203, "bond_order": 0.43}, {"atoms": "O13–H33", "length_ang": 1.034, "bond_order": 0.65}, {"atoms": "O16–H36", "length_ang": 1.22, "bond_order": 0.41}]}, {"point": "intermediate 2", "what": "an adduct", "molecules": "Si₃H₁₄N₅O⁺ + H₂PO₄⁻ + 3 H₂O", "free_energy_at_25_C_kJ_per_mol": {"ωB97M-V": -36.3, "PBE0-D3(BJ)": -42.0, "r²SCAN-D4": -44.7, "LC-ωPBE-D3(BJ)": -46.1, "ωB97M-V in C-PCM": -17.5}, "energy_without_thermal_terms_by_ωB97M-V_kJ_per_mol": -133.5, "centre": "Si2", "centre's_charge": 1.74, "centre's_neighbours": [{"atoms": "Si2–N8", "group": "NH(Si), which leaves", "length_ang": 1.754, "bond_order": 0.71, "charge": -1.18, "hydrogen_bonds_accepted": 1}, {"atoms": "Si2–N1", "group": "NH₃", "length_ang": 1.983, "bond_order": 0.43, "charge": -0.75, "hydrogen_bonds_accepted": 0, "angle_from_the_leaving_atom": 91}, {"atoms": "Si2–N3", "group": "NH₃", "length_ang": 1.988, "bond_order": 0.44, "charge": -0.75, "hydrogen_bonds_accepted": 0, "angle_from_the_leaving_atom": 92}, {"atoms": "Si2–N4", "group": "NH(Si)", "length_ang": 1.735, "bond_order": 0.77, "charge": -1.19, "hydrogen_bonds_accepted": 0, "angle_from_the_leaving_atom": 116}, {"atoms": "Si2–O16", "group": "OH", "length_ang": 1.662, "bond_order": 0.75, "charge": -0.88, "hydrogen_bonds_accepted": 1, "angle_from_the_leaving_atom": 119}]}, {"point": "saddle 3", "what": "Between the two ends of its descents, H33 moves from O13 to N8.", "unstable_mode_per_cm": "761i", "that_mode_mostly_changes": ["O13–H33", "N8–H33"], "free_energy_at_25_C_kJ_per_mol": {"ωB97M-V": -11.8, "PBE0-D3(BJ)": -24.3, "r²SCAN-D4": -29.4, "LC-ωPBE-D3(BJ)": -27.0, "ωB97M-V in C-PCM": 13.8}, "energy_without_thermal_terms_by_ωB97M-V_kJ_per_mol": -103.3, "centre": "Si2", "centre's_charge": 1.75, "centre's_neighbours": [{"atoms": "Si2–N8", "group": "NH₂(Si), which leaves", "length_ang": 1.805, "bond_order": 0.62, "charge": -1.06, "hydrogen_bonds_accepted": 0}, {"atoms": "Si2–N1", "group": "NH₃", "length_ang": 1.971, "bond_order": 0.45, "charge": -0.75, "hydrogen_bonds_accepted": 0, "angle_from_the_leaving_atom": 89}, {"atoms": "Si2–N3", "group": "NH₃", "length_ang": 1.976, "bond_order": 0.45, "charge": -0.76, "hydrogen_bonds_accepted": 0, "angle_from_the_leaving_atom": 91}, {"atoms": "Si2–N4", "group": "NH(Si)", "length_ang": 1.727, "bond_order": 0.79, "charge": -1.18, "hydrogen_bonds_accepted": 0, "angle_from_the_leaving_atom": 114}, {"atoms": "Si2–O16", "group": "OH", "length_ang": 1.649, "bond_order": 0.78, "charge": -0.89, "hydrogen_bonds_accepted": 1, "angle_from_the_leaving_atom": 117}], "other_changing_bonds": [{"atoms": "N8–H33", "length_ang": 1.224, "bond_order": 0.48}, {"atoms": "O13–H33", "length_ang": 1.287, "bond_order": 0.35}]}, {"point": "intermediate 3", "what": "an adduct", "molecules": "Si₃H₁₅N₅O²⁺ + HPO₄²⁻ + 3 H₂O", "free_energy_at_25_C_kJ_per_mol": {"ωB97M-V": -24.7, "PBE0-D3(BJ)": -34.3, "r²SCAN-D4": -37.5, "LC-ωPBE-D3(BJ)": -38.6, "ωB97M-V in C-PCM": -4.6}, "energy_without_thermal_terms_by_ωB97M-V_kJ_per_mol": -115.3, "centre": "Si2", "centre's_charge": 1.75, "centre's_neighbours": [{"atoms": "Si2–N8", "group": "NH₂(Si), which leaves", "length_ang": 1.934, "bond_order": 0.49, "charge": -0.96, "hydrogen_bonds_accepted": 0}, {"atoms": "Si2–N1", "group": "NH₃", "length_ang": 1.855, "bond_order": 0.56, "charge": -0.8, "hydrogen_bonds_accepted": 0, "angle_from_the_leaving_atom": 90}, {"atoms": "Si2–N3", "group": "NH₃", "length_ang": 1.994, "bond_order": 0.44, "charge": -0.76, "hydrogen_bonds_accepted": 0, "angle_from_the_leaving_atom": 176}, {"atoms": "Si2–N4", "group": "NH(Si)", "length_ang": 1.722, "bond_order": 0.82, "charge": -1.17, "hydrogen_bonds_accepted": 0, "angle_from_the_leaving_atom": 94}, {"atoms": "Si2–O9", "group": "OH", "length_ang": 1.634, "bond_order": 0.8, "charge": -0.93, "hydrogen_bonds_accepted": 0, "angle_from_the_leaving_atom": 94}]}, {"point": "saddle 4", "what": "Between the two ends of its descents, H19 moves from N1 to O13.", "unstable_mode_per_cm": "949i", "that_mode_mostly_changes": ["N1–H19", "O13–H19"], "free_energy_at_25_C_kJ_per_mol": {"ωB97M-V": -15.4, "PBE0-D3(BJ)": -26.9, "r²SCAN-D4": -30.5, "LC-ωPBE-D3(BJ)": -28.3, "ωB97M-V in C-PCM": 6.4}, "energy_without_thermal_terms_by_ωB97M-V_kJ_per_mol": -91.4, "centre": "Si2", "centre's_charge": 1.75, "centre's_neighbours": [{"atoms": "Si2–N8", "group": "NH₂(Si), which leaves", "length_ang": 1.969, "bond_order": 0.46, "charge": -0.95, "hydrogen_bonds_accepted": 0}, {"atoms": "Si2–N1", "group": "NH₂", "length_ang": 1.805, "bond_order": 0.64, "charge": -0.89, "hydrogen_bonds_accepted": 1, "angle_from_the_leaving_atom": 90}, {"atoms": "Si2–N3", "group": "NH₃", "length_ang": 1.999, "bond_order": 0.43, "charge": -0.77, "hydrogen_bonds_accepted": 0, "angle_from_the_leaving_atom": 175}, {"atoms": "Si2–N4", "group": "NH(Si)", "length_ang": 1.721, "bond_order": 0.82, "charge": -1.17, "hydrogen_bonds_accepted": 0, "angle_from_the_leaving_atom": 94}, {"atoms": "Si2–O9", "group": "OH", "length_ang": 1.648, "bond_order": 0.74, "charge": -0.95, "hydrogen_bonds_accepted": 0, "angle_from_the_leaving_atom": 91}], "other_changing_bonds": [{"atoms": "N1–H19", "length_ang": 1.286, "bond_order": 0.43}, {"atoms": "O13–H19", "length_ang": 1.223, "bond_order": 0.42}]}, {"point": "intermediate 4", "what": "an adduct", "molecules": "Si₃H₁₄N₅O⁺ + H₂PO₄⁻ + 3 H₂O", "free_energy_at_25_C_kJ_per_mol": {"ωB97M-V": -31.7, "PBE0-D3(BJ)": -37.3, "r²SCAN-D4": -38.8, "LC-ωPBE-D3(BJ)": -41.8, "ωB97M-V in C-PCM": -14.8}, "energy_without_thermal_terms_by_ωB97M-V_kJ_per_mol": -114.9, "centre": "Si2", "centre's_charge": 1.73, "centre's_neighbours": [{"atoms": "Si2–N8", "group": "NH₂(Si), which leaves", "length_ang": 1.963, "bond_order": 0.46, "charge": -0.96, "hydrogen_bonds_accepted": 0}, {"atoms": "Si2–N1", "group": "NH₂", "length_ang": 1.753, "bond_order": 0.75, "charge": -0.99, "hydrogen_bonds_accepted": 1, "angle_from_the_leaving_atom": 89}, {"atoms": "Si2–N3", "group": "NH₃", "length_ang": 1.993, "bond_order": 0.43, "charge": -0.76, "hydrogen_bonds_accepted": 0, "angle_from_the_leaving_atom": 176}, {"atoms": "Si2–N4", "group": "NH(Si)", "length_ang": 1.739, "bond_order": 0.77, "charge": -1.18, "hydrogen_bonds_accepted": 0, "angle_from_the_leaving_atom": 94}, {"atoms": "Si2–O17", "group": "OH", "length_ang": 1.667, "bond_order": 0.72, "charge": -0.89, "hydrogen_bonds_accepted": 1, "angle_from_the_leaving_atom": 93}]}, {"point": "saddle 5", "what": "Between the two ends of its descents, Si2–N8 breaks.", "unstable_mode_per_cm": "152i", "that_mode_mostly_changes": ["Si2–N8"], "free_energy_at_25_C_kJ_per_mol": {"ωB97M-V": -21.2, "PBE0-D3(BJ)": -22.7, "r²SCAN-D4": -27.3, "LC-ωPBE-D3(BJ)": -24.4, "ωB97M-V in C-PCM": -10.0}, "energy_without_thermal_terms_by_ωB97M-V_kJ_per_mol": -98.2, "centre": "Si2", "centre's_charge": 1.78, "centre's_neighbours": [{"atoms": "Si2–N8", "group": "NH₂(Si), which leaves", "length_ang": 2.5, "bond_order": 0.19, "charge": -0.98, "hydrogen_bonds_accepted": 0}, {"atoms": "Si2–N1", "group": "NH₂", "length_ang": 1.735, "bond_order": 0.78, "charge": -0.99, "hydrogen_bonds_accepted": 1, "angle_from_the_leaving_atom": 81}, {"atoms": "Si2–N3", "group": "NH₃", "length_ang": 1.896, "bond_order": 0.5, "charge": -0.78, "hydrogen_bonds_accepted": 0, "angle_from_the_leaving_atom": 172}, {"atoms": "Si2–N4", "group": "NH(Si)", "length_ang": 1.709, "bond_order": 0.79, "charge": -1.19, "hydrogen_bonds_accepted": 0, "angle_from_the_leaving_atom": 89}, {"atoms": "Si2–O9", "group": "OH", "length_ang": 1.626, "bond_order": 0.8, "charge": -0.92, "hydrogen_bonds_accepted": 0, "angle_from_the_leaving_atom": 83}]}, {"point": "the products' complex", "molecules": "Si₃H₁₆N₅O₂⁺ + H₂PO₄⁻ + 2 H₂O", "free_energy_at_25_C_kJ_per_mol": {"ωB97M-V": -84.9, "PBE0-D3(BJ)": -86.5, "r²SCAN-D4": -94.2, "LC-ωPBE-D3(BJ)": -90.5, "ωB97M-V in C-PCM": -69.2}, "energy_without_thermal_terms_by_ωB97M-V_kJ_per_mol": -177.7, "centre": "Si2", "centre's_charge": 1.78, "centre's_neighbours": [{"atoms": "Si2–N8", "group": "NH₂(Si), which leaves", "length_ang": 3.759, "bond_order": 0, "charge": -1.01, "hydrogen_bonds_accepted": 1}, {"atoms": "Si2–N1", "group": "NH₃", "length_ang": 1.98, "bond_order": 0.44, "charge": -0.76, "hydrogen_bonds_accepted": 0}, {"atoms": "Si2–N3", "group": "NH₃", "length_ang": 1.942, "bond_order": 0.47, "charge": -0.77, "hydrogen_bonds_accepted": 0}, {"atoms": "Si2–N4", "group": "NH(Si)", "length_ang": 1.728, "bond_order": 0.79, "charge": -1.18, "hydrogen_bonds_accepted": 0}, {"atoms": "Si2–O9", "group": "OH", "length_ang": 1.669, "bond_order": 0.69, "charge": -0.9, "hydrogen_bonds_accepted": 1}, {"atoms": "Si2–O15", "group": "OH", "length_ang": 1.67, "bond_order": 0.72, "charge": -0.88, "hydrogen_bonds_accepted": 1}]}], "barrier": {"at_25_C_kJ_per_mol": {"ωB97M-V": 42.6, "PBE0-D3(BJ)": 44.9, "r²SCAN-D4": 44.6, "LC-ωPBE-D3(BJ)": 41.1, "ωB97M-V in C-PCM": 53.5}, "range_over_the_methods_kJ_per_mol": 12.4, "that_range_as_percent_of_ωB97M-V's_barrier": 29, "by_ωB97M-V_it_runs": "from the reactants' complex to saddle 1", "its_parts_by_ωB97M-V_kJ_per_mol": {"energy_in_a_vacuum": 88.5, "the_continuum": -63.0, "zero_point_energy": 9.8, "thermal_enthalpy": -5.2, "minus_T_times_entropy": 12.4}, "the_same_rise_by_the_structures'_B3LYP-D4_kJ_per_mol": 48.2}, "rates": [{"celsius": 25, "barrier_by_ωB97M-V_kJ_per_mol": 42.6, "log10_of_the_rate_per_second_with_1_mol_per_L_of_etchant": {"ωB97M-V": 5.3, "PBE0-D3(BJ)": 4.9, "r²SCAN-D4": 5.0, "LC-ωPBE-D3(BJ)": 5.6, "ωB97M-V in C-PCM": 3.4}, "log10_of_the_dilute_rate_constant_from_the_separate_reactants_by_ωB97M-V_L_per_mol_s": 8.3}, {"celsius": 80, "barrier_by_ωB97M-V_kJ_per_mol": 44.5, "log10_of_the_rate_per_second_with_1_mol_per_L_of_etchant": {"ωB97M-V": 6.3, "PBE0-D3(BJ)": 5.9, "r²SCAN-D4": 6.0, "LC-ωPBE-D3(BJ)": 6.5, "ωB97M-V in C-PCM": 4.6}}, {"celsius": 160, "barrier_by_ωB97M-V_kJ_per_mol": 55.6, "log10_of_the_rate_per_second_with_1_mol_per_L_of_etchant": {"ωB97M-V": 6.2, "PBE0-D3(BJ)": 6.9, "r²SCAN-D4": 6.6, "LC-ωPBE-D3(BJ)": 7.3, "ωB97M-V in C-PCM": 4.1}}], "another_path": {"mechanism": "associative: the centre takes a new group, and the bond breaks afterwards", "points": ["the reactants' complex", {"point": "saddle 6", "what": "Between the two ends of its descents, Si2–O10 forms.", "unstable_mode_per_cm": "106i", "that_mode_mostly_changes": ["Si2–O10"], "free_energy_at_25_C_kJ_per_mol": {"ωB97M-V": 27.8, "PBE0-D3(BJ)": 23.5, "r²SCAN-D4": 22.1, "LC-ωPBE-D3(BJ)": 18.5, "ωB97M-V in C-PCM": 48.5}, "energy_without_thermal_terms_by_ωB97M-V_kJ_per_mol": -50.8, "centre": "Si2", "centre's_charge": 1.75, "centre's_neighbours": [{"atoms": "Si2–N8", "group": "NH(Si), which leaves", "length_ang": 1.734, "bond_order": 0.77, "charge": -1.19, "hydrogen_bonds_accepted": 0}, {"atoms": "Si2–N1", "group": "NH₃", "length_ang": 1.823, "bond_order": 0.6, "charge": -0.79, "hydrogen_bonds_accepted": 0, "angle_from_the_leaving_atom": 102}, {"atoms": "Si2–N3", "group": "NH₃", "length_ang": 1.836, "bond_order": 0.6, "charge": -0.77, "hydrogen_bonds_accepted": 0, "angle_from_the_leaving_atom": 98}, {"atoms": "Si2–N4", "group": "NH(Si)", "length_ang": 1.685, "bond_order": 0.9, "charge": -1.16, "hydrogen_bonds_accepted": 0, "angle_from_the_leaving_atom": 103}, {"atoms": "Si2–O10", "group": "O(P)", "length_ang": 2.336, "bond_order": 0.21, "charge": -1.02, "hydrogen_bonds_accepted": 2, "angle_from_the_leaving_atom": 173}]}, {"point": "intermediate 5", "what": "an adduct", "molecules": "Si₃H₁₄PN₅O₄ + 4 H₂O", "free_energy_at_25_C_kJ_per_mol": {"ωB97M-V": -35.9, "PBE0-D3(BJ)": -43.8, "r²SCAN-D4": -40.7, "LC-ωPBE-D3(BJ)": -49.1, "ωB97M-V in C-PCM": -21.1}, "energy_without_thermal_terms_by_ωB97M-V_kJ_per_mol": -123.8, "centre": "Si2", "centre's_charge": 1.74, "centre's_neighbours": [{"atoms": "Si2–N8", "group": "NH(Si), which leaves", "length_ang": 1.748, "bond_order": 0.74, "charge": -1.17, "hydrogen_bonds_accepted": 1}, {"atoms": "Si2–N1", "group": "NH₃", "length_ang": 1.955, "bond_order": 0.47, "charge": -0.77, "hydrogen_bonds_accepted": 0, "angle_from_the_leaving_atom": 92}, {"atoms": "Si2–N3", "group": "NH₃", "length_ang": 1.981, "bond_order": 0.44, "charge": -0.75, "hydrogen_bonds_accepted": 0, "angle_from_the_leaving_atom": 91}, {"atoms": "Si2–N4", "group": "NH(Si)", "length_ang": 1.743, "bond_order": 0.76, "charge": -1.18, "hydrogen_bonds_accepted": 1, "angle_from_the_leaving_atom": 117}, {"atoms": "Si2–O10", "group": "O(P)", "length_ang": 1.664, "bond_order": 0.68, "charge": -0.97, "hydrogen_bonds_accepted": 0, "angle_from_the_leaving_atom": 122}]}, {"point": "saddle 7", "what": "Between the two ends of its descents, H38 moves from O12 to O17 and H39 moves from O17 to N8.", "unstable_mode_per_cm": "964i", "that_mode_mostly_changes": ["N8–H39", "O17–H39"], "free_energy_at_25_C_kJ_per_mol": {"ωB97M-V": 4.6, "PBE0-D3(BJ)": -12.6, "r²SCAN-D4": -14.4, "LC-ωPBE-D3(BJ)": -16.0, "ωB97M-V in C-PCM": 29.9}, "energy_without_thermal_terms_by_ωB97M-V_kJ_per_mol": -74.7, "centre": "Si2", "centre's_charge": 1.74, "centre's_neighbours": [{"atoms": "Si2–N8", "group": "NH(Si), which leaves", "length_ang": 1.794, "bond_order": 0.65, "charge": -1.09, "hydrogen_bonds_accepted": 1}, {"atoms": "Si2–N1", "group": "NH₃", "length_ang": 1.941, "bond_order": 0.47, "charge": -0.77, "hydrogen_bonds_accepted": 0, "angle_from_the_leaving_atom": 93}, {"atoms": "Si2–N3", "group": "NH₃", "length_ang": 1.991, "bond_order": 0.44, "charge": -0.75, "hydrogen_bonds_accepted": 0, "angle_from_the_leaving_atom": 91}, {"atoms": "Si2–N4", "group": "NH(Si)", "length_ang": 1.729, "bond_order": 0.8, "charge": -1.17, "hydrogen_bonds_accepted": 0, "angle_from_the_leaving_atom": 114}, {"atoms": "Si2–O10", "group": "O(P)", "length_ang": 1.655, "bond_order": 0.72, "charge": -0.99, "hydrogen_bonds_accepted": 0, "angle_from_the_leaving_atom": 118}], "other_changing_bonds": [{"atoms": "N8–H39", "length_ang": 1.349, "bond_order": 0.37}, {"atoms": "O12–H38", "length_ang": 1.396, "bond_order": 0.28}, {"atoms": "O17–H38", "length_ang": 1.081, "bond_order": 0.57}, {"atoms": "O17–H39", "length_ang": 1.179, "bond_order": 0.46}]}, {"point": "intermediate 6", "what": "an adduct", "molecules": "Si₃H₁₄PN₅O₄ + 4 H₂O", "free_energy_at_25_C_kJ_per_mol": {"ωB97M-V": -10.5, "PBE0-D3(BJ)": -23.5, "r²SCAN-D4": -24.2, "LC-ωPBE-D3(BJ)": -25.7, "ωB97M-V in C-PCM": 13.9}, "energy_without_thermal_terms_by_ωB97M-V_kJ_per_mol": -105.6, "centre": "Si2", "centre's_charge": 1.76, "centre's_neighbours": [{"atoms": "Si2–N8", "group": "NH₂(Si), which leaves", "length_ang": 1.935, "bond_order": 0.49, "charge": -0.97, "hydrogen_bonds_accepted": 0}, {"atoms": "Si2–N1", "group": "NH₃", "length_ang": 1.871, "bond_order": 0.55, "charge": -0.78, "hydrogen_bonds_accepted": 0, "angle_from_the_leaving_atom": 89}, {"atoms": "Si2–N3", "group": "NH₃", "length_ang": 1.964, "bond_order": 0.47, "charge": -0.77, "hydrogen_bonds_accepted": 0, "angle_from_the_leaving_atom": 174}, {"atoms": "Si2–N4", "group": "NH(Si)", "length_ang": 1.716, "bond_order": 0.84, "charge": -1.17, "hydrogen_bonds_accepted": 0, "angle_from_the_leaving_atom": 94}, {"atoms": "Si2–O10", "group": "O(P)", "length_ang": 1.632, "bond_order": 0.73, "charge": -0.99, "hydrogen_bonds_accepted": 0, "angle_from_the_leaving_atom": 92}]}, {"point": "saddle 8", "what": "Between the two ends of its descents, Si2–O16 forms.", "unstable_mode_per_cm": "88i", "that_mode_mostly_changes": ["Si2–O16"], "free_energy_at_25_C_kJ_per_mol": {"ωB97M-V": 3.6, "PBE0-D3(BJ)": -3.0, "r²SCAN-D4": -4.4, "LC-ωPBE-D3(BJ)": -11.0, "ωB97M-V in C-PCM": 23.3}, "energy_without_thermal_terms_by_ωB97M-V_kJ_per_mol": -87.8, "centre": "Si2", "centre's_charge": 1.74, "centre's_neighbours": [{"atoms": "Si2–N8", "group": "NH₂(Si), which leaves", "length_ang": 1.857, "bond_order": 0.56, "charge": -0.97, "hydrogen_bonds_accepted": 0}, {"atoms": "Si2–N1", "group": "NH₃", "length_ang": 1.933, "bond_order": 0.49, "charge": -0.76, "hydrogen_bonds_accepted": 0, "angle_from_the_leaving_atom": 93}, {"atoms": "Si2–N3", "group": "NH₃", "length_ang": 1.942, "bond_order": 0.48, "charge": -0.77, "hydrogen_bonds_accepted": 0, "angle_from_the_leaving_atom": 93}, {"atoms": "Si2–N4", "group": "NH(Si)", "length_ang": 1.743, "bond_order": 0.77, "charge": -1.17, "hydrogen_bonds_accepted": 0, "angle_from_the_leaving_atom": 106}, {"atoms": "Si2–O10", "group": "O(P)", "length_ang": 1.658, "bond_order": 0.71, "charge": -0.99, "hydrogen_bonds_accepted": 0, "angle_from_the_leaving_atom": 105}, {"atoms": "Si2–O16", "group": "OH₂", "length_ang": 2.785, "bond_order": 0.09, "charge": -0.8, "hydrogen_bonds_accepted": 0, "angle_from_the_leaving_atom": 171}]}, {"point": "intermediate 7", "what": "an adduct", "molecules": "Si₃H₁₆PN₅O₅ + 3 H₂O", "free_energy_at_25_C_kJ_per_mol": {"ωB97M-V": -26.2, "PBE0-D3(BJ)": -34.0, "r²SCAN-D4": -37.2, "LC-ωPBE-D3(BJ)": -45.5, "ωB97M-V in C-PCM": -3.5}, "energy_without_thermal_terms_by_ωB97M-V_kJ_per_mol": -125.9, "centre": "Si2", "centre's_charge": 1.71, "centre's_neighbours": [{"atoms": "Si2–N8", "group": "NH₂(Si), which leaves", "length_ang": 1.946, "bond_order": 0.49, "charge": -0.95, "hydrogen_bonds_accepted": 0}, {"atoms": "Si2–N1", "group": "NH₃", "length_ang": 1.945, "bond_order": 0.48, "charge": -0.75, "hydrogen_bonds_accepted": 0, "angle_from_the_leaving_atom": 89}, {"atoms": "Si2–N3", "group": "NH₃", "length_ang": 1.934, "bond_order": 0.49, "charge": -0.76, "hydrogen_bonds_accepted": 0, "angle_from_the_leaving_atom": 90}, {"atoms": "Si2–N4", "group": "NH(Si)", "length_ang": 1.794, "bond_order": 0.67, "charge": -1.19, "hydrogen_bonds_accepted": 0, "angle_from_the_leaving_atom": 95}, {"atoms": "Si2–O10", "group": "O(P)", "length_ang": 1.709, "bond_order": 0.6, "charge": -1.01, "hydrogen_bonds_accepted": 0, "angle_from_the_leaving_atom": 91}, {"atoms": "Si2–O16", "group": "OH₂", "length_ang": 1.887, "bond_order": 0.42, "charge": -0.7, "hydrogen_bonds_accepted": 0, "angle_from_the_leaving_atom": 176}]}, {"point": "saddle 9", "what": "Between the two ends of its descents, H32 moves from O16 to O15 and H34 moves from O15 to O14.", "unstable_mode_per_cm": "702i", "that_mode_mostly_changes": ["O16–H32", "O15–H32"], "free_energy_at_25_C_kJ_per_mol": {"ωB97M-V": -32.5, "PBE0-D3(BJ)": -44.3, "r²SCAN-D4": -50.0, "LC-ωPBE-D3(BJ)": -54.5, "ωB97M-V in C-PCM": -12.9}, "energy_without_thermal_terms_by_ωB97M-V_kJ_per_mol": -121.2, "note": "By ωB97M-V, with the thermal terms, it lies under a neighbouring minimum, and so is no barrier from that side.", "centre": "Si2", "centre's_charge": 1.71, "centre's_neighbours": [{"atoms": "Si2–N8", "group": "NH₂(Si), which leaves", "length_ang": 1.973, "bond_order": 0.47, "charge": -0.95, "hydrogen_bonds_accepted": 0}, {"atoms": "Si2–N1", "group": "NH₃", "length_ang": 1.953, "bond_order": 0.47, "charge": -0.75, "hydrogen_bonds_accepted": 0, "angle_from_the_leaving_atom": 88}, {"atoms": "Si2–N3", "group": "NH₃", "length_ang": 1.942, "bond_order": 0.48, "charge": -0.76, "hydrogen_bonds_accepted": 0, "angle_from_the_leaving_atom": 89}, {"atoms": "Si2–N4", "group": "NH(Si)", "length_ang": 1.802, "bond_order": 0.65, "charge": -1.19, "hydrogen_bonds_accepted": 0, "angle_from_the_leaving_atom": 94}, {"atoms": "Si2–O10", "group": "O(P)", "length_ang": 1.721, "bond_order": 0.58, "charge": -1.01, "hydrogen_bonds_accepted": 0, "angle_from_the_leaving_atom": 89}, {"atoms": "Si2–O16", "group": "OH", "length_ang": 1.811, "bond_order": 0.5, "charge": -0.77, "hydrogen_bonds_accepted": 1, "angle_from_the_leaving_atom": 175}], "other_changing_bonds": [{"atoms": "O14–H34", "length_ang": 1.419, "bond_order": 0.26}, {"atoms": "O15–H32", "length_ang": 1.204, "bond_order": 0.43}, {"atoms": "O15–H34", "length_ang": 1.071, "bond_order": 0.58}, {"atoms": "O16–H32", "length_ang": 1.212, "bond_order": 0.41}]}, {"point": "intermediate 8", "what": "an adduct", "molecules": "Si₃H₁₆PN₅O₅ + 3 H₂O", "free_energy_at_25_C_kJ_per_mol": {"ωB97M-V": -67.9, "PBE0-D3(BJ)": -70.5, "r²SCAN-D4": -73.0, "LC-ωPBE-D3(BJ)": -82.9, "ωB97M-V in C-PCM": -57.5}, "energy_without_thermal_terms_by_ωB97M-V_kJ_per_mol": -165.6, "centre": "Si2", "centre's_charge": 1.71, "centre's_neighbours": [{"atoms": "Si2–N8", "group": "NH₂(Si), which leaves", "length_ang": 2.003, "bond_order": 0.45, "charge": -0.94, "hydrogen_bonds_accepted": 0}, {"atoms": "Si2–N1", "group": "NH₃", "length_ang": 1.957, "bond_order": 0.46, "charge": -0.75, "hydrogen_bonds_accepted": 0, "angle_from_the_leaving_atom": 87}, {"atoms": "Si2–N3", "group": "NH₃", "length_ang": 1.949, "bond_order": 0.47, "charge": -0.75, "hydrogen_bonds_accepted": 0, "angle_from_the_leaving_atom": 88}, {"atoms": "Si2–N4", "group": "NH(Si)", "length_ang": 1.811, "bond_order": 0.64, "charge": -1.19, "hydrogen_bonds_accepted": 0, "angle_from_the_leaving_atom": 92}, {"atoms": "Si2–O10", "group": "O(P)", "length_ang": 1.757, "bond_order": 0.54, "charge": -1.0, "hydrogen_bonds_accepted": 0, "angle_from_the_leaving_atom": 86}, {"atoms": "Si2–O16", "group": "OH", "length_ang": 1.748, "bond_order": 0.59, "charge": -0.89, "hydrogen_bonds_accepted": 1, "angle_from_the_leaving_atom": 174}]}, {"point": "saddle 10", "what": "Between the two ends of its descents, Si2–O10 breaks.", "unstable_mode_per_cm": "62i", "that_mode_mostly_changes": ["Si2–O10"], "free_energy_at_25_C_kJ_per_mol": {"ωB97M-V": 0.3, "PBE0-D3(BJ)": -3.5, "r²SCAN-D4": -9.4, "LC-ωPBE-D3(BJ)": -12.8, "ωB97M-V in C-PCM": 25.3}, "energy_without_thermal_terms_by_ωB97M-V_kJ_per_mol": -93.1, "centre": "Si2", "centre's_charge": 1.74, "centre's_neighbours": [{"atoms": "Si2–N8", "group": "NH₂(Si), which leaves", "length_ang": 1.907, "bond_order": 0.54, "charge": -0.94, "hydrogen_bonds_accepted": 0}, {"atoms": "Si2–N1", "group": "NH₃", "length_ang": 1.938, "bond_order": 0.48, "charge": -0.75, "hydrogen_bonds_accepted": 0, "angle_from_the_leaving_atom": 86}, {"atoms": "Si2–N3", "group": "NH₃", "length_ang": 1.922, "bond_order": 0.5, "charge": -0.77, "hydrogen_bonds_accepted": 0, "angle_from_the_leaving_atom": 87}, {"atoms": "Si2–N4", "group": "NH(Si)", "length_ang": 1.738, "bond_order": 0.73, "charge": -1.2, "hydrogen_bonds_accepted": 0, "angle_from_the_leaving_atom": 102}, {"atoms": "Si2–O10", "group": "O(P)", "length_ang": 2.761, "bond_order": 0.1, "charge": -1.07, "hydrogen_bonds_accepted": 1, "angle_from_the_leaving_atom": 72}, {"atoms": "Si2–O16", "group": "OH", "length_ang": 1.654, "bond_order": 0.77, "charge": -0.92, "hydrogen_bonds_accepted": 0, "angle_from_the_leaving_atom": 149}]}, "intermediate 3", "saddle 4", "intermediate 4", "saddle 5", "the products' complex"], "barrier_at_25_C_kJ_per_mol": {"ωB97M-V": 68.1, "PBE0-D3(BJ)": 67.0, "r²SCAN-D4": 63.5, "LC-ωPBE-D3(BJ)": 70.2, "ωB97M-V in C-PCM": 82.8}}, "net_reaction": {"about": "That bond's reaction with the neutral reagent, between separate molecules in the continuum with no explicit water, each at 1 mol/L but for water, which is pure. Against eight measured equilibria, ωB97M-V's net reactions are 28 kJ/mol (109%) too favourable for the four in which HF replaces a borate's OH, and 6 (47%) off on average for the rest.", "smiles": "N[Si]1(N)N[SiH2]N[SiH2]N1 + O >> N[SiH2]N[SiH2]N[Si](N)(N)O", "free_energy_at_25_C_kJ_per_mol": {"ωB97M-V": -29.6, "PBE0-D3(BJ)": -30.7, "r²SCAN-D4": -36.2, "LC-ωPBE-D3(BJ)": -26.7, "CCSD(T)": -25.9, "ωB97M-V in C-PCM": -31.9}, "energy_without_thermal_terms_by_ωB97M-V_kJ_per_mol": -65.0}, "other_saddles_or_held_points": {"about": "These are the structures' own B3LYP-D4 energies, with no thermal terms, above the reactants' complex. None is on the paths above.", "list": [{"between": ["the products' complex", "intermediate 3"], "is_a_saddle": true, "energy_kJ_per_mol": 2.0, "changing_bonds_ang": ["Si–N 2.66"]}, {"between": ["intermediate 1", "an adduct"], "is_a_saddle": true, "energy_kJ_per_mol": 50.5, "changing_bonds_ang": ["O–H 1.12", "O–H 1.05", "O–H 1.46", "O–H 1.32"]}]}, "starts_in_the_search": 9331, "doubts": ["Some of these results are doubtful; see the notes after them."], "series": ["Si(NH₂)₂ in a ring of NH and SiH₂, in which what changes is the ring's size", "Si(NH₂)₂–NH in the ring Si(NH₂)₂NH(SiH₂NH)₂ with each etchant"], "structures_ang": {"the separate cluster": ["N -1.972 -1.270 1.023", "Si -0.538 -1.023 0.110", "N -0.107 -2.603 -0.409", "N 0.904 -0.410 0.858", "Si 1.445 1.198 1.162", "N 0.915 2.140 -0.181", "Si 0.084 1.504 -1.559", "N -0.930 0.209 -1.038", "H -2.522 -0.470 1.327", "H -2.019 -2.021 1.708", "H -0.824 -3.228 -0.771", "H 0.777 -2.756 -0.890", "H 1.495 -1.135 1.268", "H 0.911 1.803 2.416", "H 2.924 1.151 1.323", "H 0.984 3.156 -0.107", "H -0.739 2.572 -2.177", "H 1.061 1.038 -2.584", "H -1.848 0.144 -1.478"], "the reactants' complex": ["N 3.327 -2.625 -0.959", "Si 2.037 -1.759 -0.281", "N 1.739 -0.482 -1.555", "N 0.537 -2.541 -0.062", "Si -0.503 -2.468 1.326", "N -0.092 -1.044 2.208", "Si 1.485 -0.417 2.482", "N 2.476 -1.013 1.187", "O 0.141 -1.602 -3.611", "O -0.389 1.055 -0.749", "P -1.765 0.665 -1.250", "O -2.449 1.929 -1.953", "O -2.702 0.315 -0.006", "O -1.857 -0.472 -2.222", "O -2.011 1.358 2.342", "O -2.228 4.200 -0.574", "O -0.333 3.040 1.020", "H 3.439 -2.706 -1.968", "H 3.724 -3.430 -0.479", "H 2.570 0.070 -1.793", "H 1.358 -0.893 -2.437", "H 0.260 -3.186 -0.803", "H -0.310 -3.689 2.155", "H -1.926 -2.415 0.925", "H -0.856 -0.382 2.375", "H 2.110 -0.861 3.757", "H 1.400 1.063 2.528", "H 3.482 -0.876 1.305", "H 0.985 0.179 -1.231", "H 0.163 -1.207 -4.495", "H -0.626 -1.167 -3.149", "H -2.392 2.783 -1.429", "H -2.451 0.732 0.870", "H -2.736 1.806 2.804", "H -1.392 2.071 2.051", "H -1.534 3.947 0.081", "H -3.019 4.393 -0.047", "H 0.555 3.323 1.284", "H -0.217 2.305 0.354"], "saddle 1": ["N -0.191 1.418 0.597", "Si 0.599 -0.287 0.583", "N 1.369 -0.043 -0.945", "N -0.906 -1.169 0.690", "Si -1.860 -1.104 2.160", "N -0.957 -0.187 3.313", "Si 0.751 -0.141 3.612", "N 1.484 -0.242 2.049", "O 1.796 3.393 -0.103", "O -1.482 1.489 -1.961", "P -1.824 0.165 -2.611", "O -2.586 -0.746 -1.529", "O -0.443 -0.617 -2.891", "O -2.640 0.157 -3.859", "O 0.748 2.880 -2.576", "O 1.537 -2.352 0.221", "O 0.136 -3.264 -1.917", "H -0.757 1.611 1.428", "H 0.523 2.172 0.534", "H 1.608 0.921 -1.177", "H 2.163 -0.642 -1.164", "H -0.820 -2.134 0.366", "H -2.132 -2.511 2.545", "H -3.151 -0.404 1.966", "H -1.522 0.376 3.952", "H 1.026 1.127 4.332", "H 1.263 -1.256 4.451", "H 2.445 -0.586 2.013", "H 1.444 3.319 -1.026", "H 1.613 4.306 0.166", "H -0.801 1.531 -0.240", "H -2.053 -0.849 -0.692", "H 0.270 -0.385 -2.207", "H 0.486 3.636 -3.122", "H -0.092 2.378 -2.401", "H 1.108 -2.793 -0.562", "H 1.409 -2.955 0.970", "H -0.163 -2.445 -2.364", "H 0.606 -3.768 -2.600"], "intermediate 1": ["N 2.194 -1.273 0.452", "Si 1.307 0.420 0.734", "N 1.597 0.883 -0.923", "N -0.179 -0.357 1.252", "Si -0.994 0.160 2.716", "N 0.142 0.834 3.830", "Si 1.721 1.494 3.572", "N 2.301 0.945 2.038", "O 0.484 -2.893 -1.207", "O -1.660 2.235 -0.766", "P -1.928 1.034 -1.648", "O -2.120 -0.256 -0.721", "O -0.602 0.733 -2.505", "O -3.083 1.079 -2.596", "O -0.759 -1.903 -3.456", "O 0.259 2.099 0.910", "O -3.545 -1.470 -3.564", "H 3.155 -1.177 0.104", "H 2.256 -1.811 1.322", "H 1.719 1.882 -1.089", "H 2.326 0.383 -1.432", "H -0.127 -1.378 1.222", "H -1.638 -1.047 3.290", "H -2.068 1.128 2.388", "H -0.273 1.094 4.729", "H 1.662 2.979 3.652", "H 2.676 1.044 4.617", "H 3.264 0.608 2.044", "H 0.005 -2.581 -2.015", "H 0.842 -3.760 -1.448", "H 1.678 -1.868 -0.231", "H -1.432 -0.309 0.007", "H 0.241 0.751 -1.937", "H -0.587 -0.963 -3.235", "H -1.742 -1.926 -3.515", "H -0.529 2.202 0.250", "H 0.763 2.928 0.894", "H -3.450 -0.532 -3.262", "H -3.874 -1.409 -4.473"], "saddle 2": ["N 2.152 -1.305 0.560", "Si 1.275 0.446 0.740", "N 1.670 0.776 -0.942", "N -0.230 -0.349 1.225", "Si -1.080 0.253 2.640", "N 0.034 0.931 3.775", "Si 1.595 1.634 3.500", "N 2.271 0.952 2.061", "O 0.462 -2.918 -1.191", "O -1.501 2.232 -0.797", "P -1.791 1.029 -1.714", "O -2.050 -0.237 -0.792", "O -0.462 0.715 -2.532", "O -2.929 1.184 -2.660", "O -0.696 -1.927 -3.505", "O 0.306 2.033 0.803", "O -3.441 -1.319 -3.796", "H 3.131 -1.240 0.265", "H 2.153 -1.823 1.445", "H 1.868 1.758 -1.141", "H 2.401 0.215 -1.382", "H -0.165 -1.368 1.263", "H -1.778 -0.905 3.252", "H -2.114 1.229 2.221", "H -0.369 1.123 4.696", "H 1.491 3.115 3.402", "H 2.500 1.329 4.637", "H 3.141 0.442 2.209", "H 0.010 -2.609 -2.014", "H 0.808 -3.795 -1.412", "H 1.660 -1.902 -0.134", "H -1.383 -0.315 -0.031", "H 0.386 0.692 -1.940", "H -0.475 -0.997 -3.290", "H -1.675 -1.892 -3.597", "H -0.611 2.155 0.007", "H 0.829 2.849 0.780", "H -3.342 -0.417 -3.408", "H -4.053 -1.778 -3.201"], "intermediate 2": ["N 0.137 2.473 -0.634", "Si -0.114 0.954 0.615", "N -0.222 -0.558 1.901", "N -1.092 1.936 1.658", "Si -2.597 2.651 1.196", "N -2.950 2.033 -0.386", "Si -2.599 0.493 -1.093", "N -0.985 0.043 -0.604", "O 0.029 -2.847 -0.378", "O 2.172 -1.753 -1.558", "P 2.197 -0.577 -2.512", "O 2.920 -0.724 -3.808", "O 0.687 -0.142 -2.846", "O 2.836 0.686 -1.745", "O 2.868 -1.403 1.071", "O 1.545 0.872 0.659", "O 1.432 -3.709 1.833", "H 0.676 2.212 -1.465", "H 0.650 3.235 -0.179", "H 0.254 -0.365 2.789", "H -1.198 -0.768 2.133", "H -1.023 1.738 2.657", "H -2.567 4.131 1.069", "H -3.599 2.310 2.240", "H -3.508 2.654 -0.976", "H -2.726 0.654 -2.562", "H -3.515 -0.597 -0.667", "H -0.742 2.872 -0.978", "H 0.183 -1.427 1.539", "H -0.391 -3.491 -0.966", "H 0.789 -2.466 -0.896", "H 2.721 -1.565 0.107", "H 0.079 -0.074 -2.055", "H 2.422 -2.165 1.502", "H 2.450 0.826 -0.843", "H 0.841 -3.680 2.601", "H 1.989 0.050 1.009", "H 0.850 -3.535 1.054", "H -0.899 -0.975 -0.482"], "saddle 3": ["N 0.185 2.423 -0.608", "Si -0.070 0.949 0.675", "N -0.230 -0.551 1.952", "N -1.155 1.895 1.628", "Si -2.573 2.703 1.048", "N -2.904 1.966 -0.489", "Si -2.595 0.344 -0.971", "N -0.870 -0.019 -0.621", "O -0.005 -2.823 -0.496", "O 2.100 -1.686 -1.616", "P 2.100 -0.434 -2.495", "O 2.753 -0.580 -3.839", "O 0.665 0.160 -2.599", "O 2.985 0.689 -1.706", "O 2.866 -1.422 0.976", "O 1.575 0.876 0.762", "O 1.347 -3.674 1.733", "H 0.716 2.113 -1.431", "H 0.718 3.185 -0.178", "H 0.143 -0.300 2.874", "H -1.206 -0.830 2.103", "H -1.194 1.672 2.624", "H -2.404 4.155 0.790", "H -3.630 2.524 2.073", "H -3.383 2.548 -1.180", "H -2.834 0.208 -2.421", "H -3.361 -0.665 -0.206", "H -0.679 2.833 -0.977", "H 0.273 -1.397 1.666", "H -0.434 -3.441 -1.107", "H 0.770 -2.434 -0.999", "H 2.671 -1.552 0.010", "H -0.155 0.067 -1.611", "H 2.417 -2.183 1.406", "H 2.631 0.866 -0.807", "H 0.747 -3.676 2.493", "H 2.026 0.027 1.040", "H 0.773 -3.496 0.948", "H -0.779 -1.038 -0.444"], "intermediate 3": ["N -0.763 0.912 -1.503", "Si -0.750 1.039 0.347", "N -1.090 2.982 0.059", "N -2.259 0.910 1.167", "Si -3.030 -0.196 2.264", "N -2.710 -1.779 1.653", "Si -1.716 -2.031 0.286", "N -0.371 -0.852 0.491", "O 0.692 1.495 0.967", "O 2.800 -0.044 0.872", "P 3.043 -0.627 -0.529", "O 4.337 -1.619 -0.408", "O 1.921 -1.573 -0.947", "O 3.373 0.443 -1.555", "O 1.552 2.231 -2.303", "O 0.154 -1.392 -2.913", "O 1.413 -1.365 2.763", "H -0.628 -0.030 -1.927", "H -1.617 1.298 -1.924", "H -1.096 3.473 0.959", "H -0.338 3.415 -0.489", "H -2.826 1.758 1.108", "H -4.469 0.161 2.275", "H -2.524 -0.092 3.657", "H -2.953 -2.587 2.228", "H -2.339 -1.695 -1.011", "H -1.172 -3.402 0.274", "H 0.044 -1.020 1.431", "H -1.971 3.222 -0.409", "H 1.654 2.335 -3.261", "H 0.046 1.474 -1.883", "H 5.151 -1.145 -0.174", "H 0.893 -1.508 -2.253", "H 1.491 0.883 0.971", "H 2.247 1.559 -2.035", "H -0.277 -2.257 -2.968", "H 0.438 -1.104 -0.133", "H 1.620 -2.311 2.761", "H 2.030 -0.962 2.095"], "saddle 4": ["N 0.605 1.317 0.298", "Si -0.751 0.226 0.776", "N -1.754 1.892 1.239", "N -0.929 -0.357 2.387", "Si -0.255 -1.619 3.365", "N -0.064 -3.002 2.347", "Si -0.279 -2.961 0.650", "N 0.305 -1.329 0.189", "O -1.906 -0.109 -0.350", "O -1.443 0.989 -2.715", "P -1.044 2.461 -2.598", "O -2.091 3.134 -1.526", "O 0.294 2.611 -1.827", "O -1.067 3.237 -3.880", "O 3.190 -1.092 0.682", "O 3.045 0.081 -1.809", "O 0.573 -0.769 -2.655", "H 1.508 0.859 0.162", "H 0.418 1.956 -0.802", "H -1.326 2.495 1.951", "H -1.892 2.464 0.392", "H -1.545 0.222 2.959", "H 1.060 -1.254 3.957", "H -1.199 -1.850 4.486", "H 0.368 -3.836 2.749", "H -1.674 -3.056 0.177", "H 0.556 -3.993 -0.001", "H 1.298 -1.266 0.494", "H -2.695 1.666 1.576", "H -1.788 0.275 -1.268", "H 0.768 2.064 0.980", "H -3.018 3.069 -1.809", "H 0.353 -1.243 -0.846", "H 3.609 -1.960 0.586", "H 3.237 -0.683 -0.217", "H 2.156 -0.172 -2.157", "H 3.035 1.049 -1.775", "H -0.169 -0.116 -2.782", "H 0.512 -1.399 -3.387"], "intermediate 4": ["N 0.133 1.694 -0.658", "Si -0.152 0.020 -1.091", "N -1.407 0.622 -2.517", "N 0.805 -0.829 -2.269", "Si 2.433 -1.400 -2.380", "N 2.772 -2.195 -0.883", "Si 1.648 -2.189 0.409", "N 0.995 -0.518 0.408", "O -1.632 -1.955 1.976", "O -0.436 0.281 2.738", "P -1.148 1.605 2.940", "O -0.914 2.317 4.234", "O -0.774 2.590 1.738", "O -2.732 1.383 2.809", "O 3.131 1.470 0.248", "O -3.582 0.790 0.358", "O -1.484 -0.751 -0.450", "H -0.191 2.413 -1.304", "H 1.098 1.917 -0.403", "H -1.871 -0.167 -2.978", "H -2.160 1.204 -2.135", "H 0.338 -0.938 -3.171", "H 3.439 -0.323 -2.589", "H 2.495 -2.300 -3.559", "H 3.736 -2.463 -0.677", "H 2.332 -2.462 1.689", "H 0.495 -3.091 0.228", "H 1.815 0.119 0.425", "H -2.575 -1.962 2.196", "H -1.269 -1.129 2.399", "H 0.475 -0.270 1.279", "H -0.953 1.171 -3.254", "H -0.504 2.167 0.854", "H 3.849 1.192 -0.341", "H 3.566 1.667 1.092", "H -4.390 0.256 0.350", "H -3.052 1.125 1.895", "H -1.452 -1.262 0.398", "H -2.875 0.201 -0.004"], "saddle 5": ["N -0.715 0.761 -1.692", "Si -1.163 1.039 -0.039", "N -1.372 2.908 -0.283", "N -2.722 0.670 0.556", "Si -3.261 -0.182 1.961", "N -2.778 -1.827 1.764", "Si -1.963 -2.429 0.375", "N -0.581 -1.389 0.096", "O -0.027 1.160 1.118", "O 2.419 0.327 0.591", "P 2.812 0.110 -0.848", "O 4.294 0.711 -0.987", "O 2.745 -1.288 -1.387", "O 1.977 1.099 -1.792", "O 2.203 -3.544 0.003", "O 1.832 -1.846 2.217", "O 1.305 3.742 -1.000", "H -1.030 1.462 -2.365", "H 0.976 0.912 -1.803", "H -1.619 3.363 0.603", "H -0.474 3.333 -0.598", "H -3.480 1.116 0.035", "H -4.734 -0.004 2.018", "H -2.680 0.355 3.218", "H -2.886 -2.466 2.553", "H -2.758 -2.368 -0.875", "H -1.604 -3.842 0.651", "H 0.082 -1.414 0.878", "H -2.098 3.174 -0.959", "H 3.009 -4.081 0.003", "H -0.896 -0.161 -2.085", "H 4.725 0.512 -1.835", "H 2.098 -1.049 1.706", "H 0.898 0.824 0.946", "H 2.432 -2.734 -0.522", "H 1.962 -2.569 1.565", "H -0.040 -1.624 -0.740", "H 1.684 2.889 -1.301", "H 1.431 4.349 -1.745"], "the products' complex": ["N 0.513 -0.506 -1.287", "Si -0.759 0.418 -0.082", "N -1.881 1.429 1.139", "N -2.117 -0.378 -0.795", "Si -2.304 -1.761 -1.815", "N -1.333 -3.072 -1.228", "Si -1.161 -3.682 0.379", "N 0.260 -2.990 1.134", "O -0.007 -0.270 1.240", "O 1.359 3.432 1.059", "P 1.379 2.727 2.510", "O 1.948 1.243 2.214", "O -0.037 2.599 3.007", "O 2.392 3.452 3.332", "O -0.173 1.893 -0.599", "O 1.883 2.297 -2.353", "O 3.139 0.681 -0.378", "H 0.435 -0.230 -2.271", "H 0.430 -1.528 -1.264", "H -1.283 1.927 1.832", "H -2.510 0.828 1.678", "H -3.022 -0.032 -0.477", "H -1.851 -1.540 -3.212", "H -3.760 -2.045 -1.819", "H -0.950 -3.676 -1.960", "H -2.305 -3.259 1.217", "H -1.091 -5.162 0.301", "H 1.148 -3.223 0.680", "H -2.462 2.134 0.675", "H 0.170 -1.261 1.200", "H 1.477 -0.274 -0.993", "H 1.230 0.609 1.922", "H 2.051 3.243 -2.483", "H 2.836 1.367 -1.007", "H 0.494 1.951 -1.323", "H 1.926 1.907 -3.240", "H 0.361 -3.209 2.129", "H 0.740 2.971 0.438", "H 2.833 0.987 0.498"], "saddle 6": ["N -0.423 1.645 -0.463", "Si -0.238 -0.128 -0.845", "N -1.745 -1.035 -0.320", "N 1.322 -0.755 -0.718", "Si 2.228 -1.498 -2.006", "N 2.029 -0.566 -3.445", "Si 0.521 0.131 -3.899", "N -0.530 -0.168 -2.553", "O -3.063 2.205 0.384", "O -0.065 -0.223 1.483", "P -1.057 0.229 2.590", "O -2.481 0.183 2.053", "O -1.034 -0.937 3.724", "O -0.628 1.530 3.228", "O -0.165 -3.027 1.254", "O 1.161 2.720 1.635", "O 2.514 -0.501 2.310", "H -1.400 1.911 -0.174", "H 0.215 2.002 0.289", "H -2.435 -1.169 -1.067", "H -2.221 -0.591 0.510", "H 1.782 -0.730 0.191", "H 3.656 -1.522 -1.616", "H 1.755 -2.892 -2.203", "H 2.871 -0.281 -3.946", "H -0.121 -0.486 -5.089", "H 0.726 1.572 -4.208", "H -0.228 2.199 -1.306", "H -1.461 -1.974 0.013", "H -0.203 -0.964 4.226", "H -2.963 1.517 1.094", "H 1.041 3.680 1.678", "H 1.557 -0.377 2.101", "H 0.585 -3.304 0.707", "H 0.029 -2.093 1.485", "H 2.588 -1.429 2.577", "H 0.529 2.345 2.310", "H -3.142 3.049 0.853", "H -1.506 -0.270 -2.837"], "intermediate 5": ["N -0.781 -2.026 0.819", "Si -0.320 -0.194 0.315", "N 0.329 1.605 -0.201", "N -0.840 0.426 1.859", "Si -2.121 1.597 2.010", "N -2.699 1.923 0.410", "Si -2.855 0.904 -0.981", "N -1.494 -0.191 -0.979", "O 0.059 0.062 -3.421", "O 1.239 -0.734 0.097", "P 2.393 -1.070 -0.955", "O 2.079 -2.380 -1.621", "O 2.322 0.115 -2.029", "O 3.703 -0.941 -0.238", "O 3.714 0.043 2.265", "O 1.682 1.899 2.537", "O -0.412 -3.359 -1.731", "H -0.679 -2.665 0.006", "H -1.746 -2.116 1.152", "H -0.399 2.319 -0.294", "H 0.989 1.945 0.513", "H -0.879 -0.271 2.606", "H -1.672 2.896 2.569", "H -3.131 1.020 2.932", "H -3.049 2.875 0.274", "H -2.876 1.798 -2.164", "H -4.083 0.070 -1.005", "H -0.174 -2.392 1.559", "H 0.842 1.582 -1.088", "H 1.532 0.070 -2.646", "H -0.112 0.909 -3.861", "H 2.409 1.238 2.448", "H -0.552 0.046 -2.645", "H 3.731 -0.309 1.335", "H 4.592 0.426 2.407", "H -0.350 -4.324 -1.764", "H 0.860 1.369 2.532", "H 0.528 -3.035 -1.746", "H -1.778 -1.127 -1.277"], "saddle 7": ["N -0.114 1.550 -0.382", "Si -0.064 -0.151 0.552", "N 0.168 -1.893 1.490", "N -0.667 0.547 2.014", "Si -2.154 1.432 2.151", "N -3.208 0.725 0.969", "Si -2.960 -0.816 0.235", "N -1.333 -0.864 -0.496", "O -0.951 0.006 -3.332", "O 1.513 -0.318 0.081", "P 2.217 -0.635 -1.362", "O 1.931 -2.120 -1.636", "O 1.535 0.283 -2.370", "O 3.688 -0.351 -1.147", "O 4.176 1.998 0.044", "O 1.875 3.116 1.042", "O -0.406 -2.931 -1.589", "H 0.329 1.409 -1.305", "H 0.490 2.226 0.122", "H 0.556 -2.609 0.868", "H 0.841 -1.802 2.259", "H -0.388 0.101 2.888", "H -2.034 2.878 1.841", "H -2.606 1.282 3.555", "H -3.980 1.290 0.611", "H -3.961 -1.030 -0.827", "H -2.971 -1.916 1.224", "H -1.028 1.983 -0.536", "H -0.687 -2.282 1.900", "H 0.004 0.040 -3.051", "H -1.059 -0.862 -3.746", "H 2.710 2.690 0.720", "H -1.374 -0.369 -1.407", "H 4.013 1.112 -0.389", "H 4.841 1.828 0.728", "H -0.453 -3.730 -1.039", "H 1.801 2.846 1.969", "H 0.629 -2.625 -1.637", "H -0.922 -2.041 -1.013"], "intermediate 6": ["N 1.825 0.592 -0.150", "Si 0.099 0.629 0.571", "N 0.183 2.573 0.303", "N -0.064 0.852 2.265", "Si -0.601 -0.075 3.636", "N 0.059 -1.658 3.443", "Si 0.956 -2.122 2.067", "N 0.134 -1.302 0.693", "O 0.965 -2.336 -1.847", "O -1.142 0.586 -0.488", "P -1.714 0.235 -1.977", "O -2.172 1.565 -2.551", "O -2.831 -0.767 -1.743", "O -0.531 -0.360 -2.753", "O 1.646 1.088 -2.889", "O -2.621 -2.043 0.581", "O -0.065 3.280 -2.517", "H 1.824 0.801 -1.187", "H 2.442 1.295 0.276", "H 0.199 2.841 -0.703", "H -0.673 2.999 0.674", "H 0.048 1.825 2.554", "H -2.080 -0.162 3.737", "H -0.103 0.635 4.839", "H -0.255 -2.394 4.078", "H 0.905 -3.584 1.873", "H 2.353 -1.634 2.020", "H 2.320 -0.301 -0.054", "H 0.963 3.059 0.760", "H 0.358 -1.652 -2.253", "H 0.536 -3.189 -2.009", "H -2.747 -1.605 -0.310", "H -0.870 -1.604 0.706", "H 2.303 0.720 -3.498", "H 0.826 0.509 -2.961", "H 0.653 2.685 -2.812", "H -2.734 -2.991 0.418", "H -0.875 2.706 -2.576", "H 0.479 -1.696 -0.214"], "saddle 8": ["N -0.534 -1.785 1.279", "Si -0.142 -0.068 0.483", "N 0.450 1.648 -0.207", "N -1.151 0.721 1.665", "Si -2.262 2.022 1.446", "N -2.956 1.706 -0.114", "Si -2.968 0.147 -0.817", "N -1.233 -0.386 -0.986", "O -0.059 0.578 -3.383", "O 1.334 -0.708 0.080", "P 2.401 -0.811 -1.152", "O 2.030 -2.077 -1.913", "O 2.204 0.460 -1.987", "O 3.763 -0.876 -0.480", "O 3.942 0.437 1.811", "O 1.419 0.006 2.788", "O -0.341 -3.071 -1.342", "H -0.365 -2.550 0.609", "H -1.491 -1.891 1.629", "H 1.145 1.474 -0.965", "H -0.272 2.269 -0.585", "H -1.243 0.248 2.563", "H -1.659 3.377 1.391", "H -3.219 1.971 2.577", "H -3.350 2.477 -0.657", "H -3.548 0.183 -2.170", "H -3.575 -0.899 0.030", "H 0.096 -1.929 2.075", "H 0.934 2.175 0.527", "H 0.849 0.550 -2.966", "H -0.219 1.513 -3.581", "H 2.345 0.173 2.479", "H -0.833 0.061 -1.850", "H 4.638 0.010 2.332", "H 3.913 -0.066 0.943", "H -0.621 -3.725 -1.998", "H 1.170 0.801 3.281", "H 0.572 -2.757 -1.622", "H -1.166 -1.406 -1.211"], "intermediate 7": ["N -0.435 -1.752 1.424", "Si 0.033 -0.007 0.704", "N 0.573 1.682 -0.067", "N -1.253 0.767 1.688", "Si -2.343 2.050 1.376", "N -3.023 1.625 -0.161", "Si -2.860 0.022 -0.732", "N -1.102 -0.359 -0.837", "O -0.056 0.828 -3.304", "O 1.352 -0.806 -0.034", "P 2.389 -0.812 -1.254", "O 2.013 -2.006 -2.128", "O 2.225 0.532 -1.984", "O 3.772 -0.946 -0.613", "O 3.715 0.103 1.769", "O 1.213 0.255 2.153", "O -0.218 -3.117 -1.216", "H -0.360 -2.478 0.696", "H -1.380 -1.807 1.816", "H 1.283 1.499 -0.810", "H -0.174 2.225 -0.509", "H -1.345 0.385 2.630", "H -1.741 3.404 1.237", "H -3.320 2.103 2.493", "H -3.478 2.319 -0.755", "H -3.428 -0.088 -2.092", "H -3.421 -1.016 0.157", "H 0.210 -2.020 2.173", "H 1.001 2.296 0.632", "H 0.852 0.742 -2.892", "H -0.216 1.781 -3.362", "H 2.242 0.190 2.018", "H -0.725 0.127 -1.678", "H 4.137 -0.512 2.388", "H 3.797 -0.324 0.850", "H -0.598 -3.716 -1.875", "H 0.998 0.958 2.787", "H 0.633 -2.764 -1.613", "H -0.963 -1.362 -1.074"], "saddle 9": ["N -0.591 -1.780 1.387", "Si 0.031 -0.041 0.752", "N 0.668 1.630 -0.004", "N -1.261 0.788 1.695", "Si -2.270 2.132 1.378", "N -2.946 1.764 -0.175", "Si -2.839 0.162 -0.766", "N -1.103 -0.294 -0.843", "O 0.100 0.874 -3.264", "O 1.278 -0.925 -0.040", "P 2.381 -0.951 -1.185", "O 2.037 -2.121 -2.098", "O 2.337 0.406 -1.902", "O 3.719 -1.151 -0.446", "O 3.540 -0.317 1.891", "O 1.175 0.099 2.149", "O -0.334 -3.099 -1.313", "H -0.526 -2.490 0.645", "H -1.556 -1.779 1.730", "H -0.037 2.206 -0.470", "H 1.096 2.218 0.716", "H -1.375 0.418 2.639", "H -1.595 3.455 1.265", "H -3.265 2.233 2.477", "H -3.359 2.485 -0.766", "H -3.393 0.099 -2.135", "H -3.469 -0.862 0.094", "H -0.004 -2.106 2.160", "H 1.395 1.422 -0.721", "H 0.987 0.719 -2.830", "H 0.011 1.837 -3.317", "H 2.368 -0.082 2.037", "H -0.679 0.198 -1.655", "H 3.665 -0.665 0.886", "H 4.034 0.515 1.967", "H -0.718 -3.652 -2.009", "H 0.946 0.743 2.836", "H 0.554 -2.796 -1.660", "H -1.000 -1.293 -1.106"], "intermediate 8": ["N -0.665 -1.816 1.401", "Si 0.017 -0.069 0.842", "N 0.696 1.595 0.087", "N -1.335 0.774 1.702", "Si -2.320 2.124 1.346", "N -2.957 1.749 -0.222", "Si -2.816 0.146 -0.799", "N -1.077 -0.296 -0.821", "O 0.185 1.006 -3.194", "O 1.263 -0.989 0.013", "P 2.305 -1.038 -1.151", "O 1.997 -2.190 -2.073", "O 2.405 0.329 -1.805", "O 3.689 -1.378 -0.415", "O 3.748 0.058 1.820", "O 1.103 0.031 2.208", "O -0.422 -3.155 -1.306", "H -0.643 -2.505 0.637", "H -1.621 -1.788 1.764", "H 0.019 2.172 -0.420", "H 1.084 2.182 0.830", "H -1.463 0.434 2.656", "H -1.630 3.441 1.241", "H -3.346 2.248 2.414", "H -3.351 2.466 -0.831", "H -3.325 0.073 -2.186", "H -3.469 -0.882 0.040", "H -0.074 -2.188 2.150", "H 1.458 1.393 -0.586", "H 1.059 0.796 -2.771", "H 0.114 1.971 -3.152", "H 2.763 0.092 1.990", "H -0.633 0.215 -1.607", "H 3.812 -0.820 0.411", "H 4.013 0.978 1.672", "H -0.867 -3.613 -2.033", "H 0.786 0.623 2.904", "H 0.466 -2.881 -1.658", "H -0.967 -1.290 -1.097"], "saddle 10": ["N -0.494 -1.555 1.853", "Si -0.175 0.201 1.099", "N 0.429 1.661 0.004", "N -1.431 1.020 1.979", "Si -2.597 2.186 1.487", "N -3.127 1.573 -0.045", "Si -2.908 -0.067 -0.466", "N -1.121 -0.418 -0.438", "O 3.554 1.385 1.280", "O 1.524 -1.389 -0.385", "P 2.646 -0.766 -1.214", "O 2.177 0.532 -1.884", "O 3.957 -0.601 -0.467", "O 3.014 -1.829 -2.406", "O -0.218 0.468 -3.024", "O 1.214 0.215 1.996", "O -0.265 -3.133 -1.188", "H 0.157 -2.231 1.438", "H -1.440 -1.933 1.742", "H 1.142 1.340 -0.699", "H -0.303 2.132 -0.538", "H -1.418 0.828 2.982", "H -2.084 3.563 1.264", "H -3.645 2.248 2.535", "H -3.525 2.204 -0.741", "H -3.368 -0.324 -1.842", "H -3.478 -1.029 0.498", "H -0.297 -1.545 2.859", "H 0.874 2.385 0.576", "H 3.808 0.657 0.642", "H 4.187 1.320 2.011", "H 0.732 0.460 -2.713", "H -0.734 -0.036 -1.330", "H -0.302 -0.298 -3.611", "H 2.241 -2.068 -2.944", "H -0.305 -3.850 -0.538", "H 2.029 0.711 1.731", "H 0.527 -2.581 -0.924", "H -0.980 -1.438 -0.576"]}, "notes_on_the_results": {"doubts": ["Another path's highest level is nearly as low, and its barrier differs by over 10 kJ/mol. Which of the two is taken is uncertain."]}, "run_times": ["search by a learned potential (OrbMol-v2) plus a model of solvation (39 atoms): 1,397 s on 32 vCPUs (AMD EPYC).", "convergence of saddles, with the descents to their ends, by B3LYP-D4 in C-PCM water, in PySCF, 12 runs (39 atoms): 728 to 3,298 s each on 16 vCPUs (AMD EPYC, Intel Xeon).", "relaxation of the lowest candidates by B3LYP-D4 in C-PCM water, in PySCF, 12 runs (39 atoms): 99 to 1,481 s each on 16 vCPUs (AMD EPYC, Intel Xeon).", "vibrations by B3LYP-D4 in C-PCM water, in PySCF, 40 runs (39 atoms): 968 to 1,792 s each on 32 vCPUs (AMD EPYC, Intel Xeon).", "def2-TZVPD single points in PySCF, in four functionals in SMD water, and in ωB97M-V also in C-PCM and a vacuum, 21 runs (39 atoms): 700 to 2,066 s each on 16 vCPUs (AMD EPYC, Intel Xeon).", "search by a learned potential (OrbMol-v2) plus a model of solvation, 3 runs (19 to 22 atoms): 238 to 636 s each on 16 vCPUs (AMD EPYC, Intel Xeon).", "relaxation of the lowest candidates by B3LYP-D4 in C-PCM water, in PySCF, 3 runs (19 to 22 atoms): 182 to 298 s each on 8 vCPUs (AMD EPYC).", "vibrations by B3LYP-D4 in C-PCM water, in PySCF, 3 runs (19 to 22 atoms): 289 to 498 s each on 16 vCPUs (AMD EPYC, Intel Xeon).", "search by a learned potential (OrbMol-v2) plus a model of solvation (3 atoms): 10 s on 4 vCPUs (AMD EPYC).", "relaxation of the lowest candidates by B3LYP-D4 in C-PCM water, in PySCF (3 atoms): 17 s on 4 vCPUs (AMD EPYC).", "vibrations by B3LYP-D4 in C-PCM water, in PySCF (3 atoms): 7 s on 4 vCPUs (AMD EPYC).", "def2-TZVPD single points in PySCF, in four functionals in SMD water, and in ωB97M-V also in C-PCM and a vacuum, 4 runs (3 to 22 atoms): 18 to 554 s each on 4 vCPUs (AMD EPYC, Intel Xeon)."]}